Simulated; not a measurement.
{"formula": "BaNi", "space_group": "P6_3/mmc", "property": "Bader charges", "method": {"name": "r²SCAN+rVV10, with Bader's analysis of the density", "program": "our DFT code", "known_error": "In our tests on over 100 crystals, our DFT code's and VASP's mean charges of an element differed by 0.01 e in the median, and by about 0.3 e at most, in perchlorates, where our DFT code's match a calculation with all the electrons."}, "notes": ["A Bader charge is not an oxidation state: in a salt it's usually smaller, and in an alloy it also counts how the atoms share the space.", "Our own script averages the atoms' charges, and gives any maximum of the density on a bond between two like atoms of a non-metal or metalloid to those atoms.", "Electrons between the atoms, as in an electride, count as an atom's unless the density has a maximum there."], "caution": "The crystal's structure or ground state is in some doubt; see the notes after the results.", "values": {"mean_charges_e": {"Ba": 0.75, "Ni": -0.73}, "mean_basin_volumes_Å3": {"Ba": 42.6, "Ni": 20.4}, "electrons_outside_the_atoms_per_formula_unit": 0.02}, "structure": {"cell": {"a": 4.182, "c": 16.855}, "sites": [["Ba", "4f", "1/3", "2/3", 0.6276], ["Ni", "2b", 0, 0, 0.25], ["Ni", "2c", "1/3", "2/3", 0.25]], "relaxed_in": "r²SCAN+rVV10", "starting_structure": "a calculated one from the Open Quantum Materials Database"}, "ground_state": {"method": "r²SCAN+rVV10", "program": "our DFT code", "energy_above_hull_meV_per_atom": 39, "magnetic_order": "antiferromagnetic", "kind_of_order_is_decided_in_this_method": false}, "notes_on_the_results": {"notes": ["The density has maxima away from the nuclei, whose 0.02 electrons per formula unit belong to no atom.", "The remaining notes are on the crystal's structure and ground state.", "The magnetic order is undecided, since the lowest states are too close to rank with confidence. DFT often gives a metal weak moments that the real one lacks, so this one's may not be real."]}, "run_times": {"this_property": ["Our DFT code, r²SCAN+rVV10 single point with Bader charges (8 atoms, 432 k-points, spin-polarised): 56 s on 16 vCPUs (AMD EPYC)."]}}